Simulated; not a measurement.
{"material": "amorphous Hf₅₁Ti₂₅Al₂₄ oxide", "family": "amorphous high-κ oxides", "design": {"base": "Hf", "second": "Al", "second_percent": 24, "third": "Ti", "third_percent": 25, "fourth": null, "fourth_percent": 0, "nitrogen": 0}, "nominal_atomic_percent": {"Al": 8.33, "Hf": 17.71, "O": 65.28, "Ti": 8.68}, "method": "One cell of this glass, which learned potentials quenched from the melt and DFT then relaxed. One cell's values scatter about the glass's. Springs kept the hot anions from pairing. So fast a quench leaves more disorder than a real glass has, and the composition may really crystallise or unmix. VASP then calculated the cells in r²SCAN+rVV10 at one k-point, without spin. A cell counts as relaxed if no force is over 0.15 eV/Å. A learned potential proposes how the ions follow a strain or a field, and directions in which it slides are pinned. That can leave one cell's modulus a fifth too high. The moduli are Voigt's averages, an upper bound. Neighbours are counted within 1.32 times the cation's usual distance to its three nearest anions, and their means are over the cations. The mean bond length averages each kind of bond's median. The formation energy is from the elements' crystals and molecules, whose runs had their own cutoff and k-meshes, with no correction. The electrons' responses are plain r²SCAN's. The spectrum is of independent electrons on a finer mesh, with the empty bands raised by HSE06's shift. Tauc's line is fitted where α is 30,000 to 200,000 per cm, and no gap is given where it ends well below the cells' lowest transitions. The index is at 633 nm, from ε∞ in a finite field, with that spectrum's dispersion.", "check_against_measurements": {"summary": "Against measurements on dense films and bulk glasses of oxides and oxynitrides, this method's mean error, and its root-mean-square error in a change, were: density 1% low and 5% (45 cases); Young's modulus 18% low and 21% (29 cases); index 1% high and 3% (34 cases); dielectric constant κ 3% low and 37% (76 cases); Tauc gap 13% low and 23% (31 cases, and 1 with no value). Over amorphous materials of all sorts, they were 1% high and 2% for 50 bond lengths, and 1% high and 13% for 53 coordination numbers. No formation energy or thermal conductivity was compared.", "properties": {"density": {"bar": "met", "least_change_taken_as_resolved": "12%"}, "Young's modulus": {"bar": "missed, with an error in a change of 21% (23% among films), against a bar of 11% and 64% for predicting no change", "least_change_taken_as_resolved": "26%"}, "refractive index": {"bar": "missed, with an error in a change of 4.1% among films, against a bar of 3.5% and 19% for predicting no change", "least_change_taken_as_resolved": "7%"}, "dielectric constant κ": {"bar": "missed, with an error in a change of 37% (45% among films), against a bar of 15% and 90% for predicting no change", "least_change_taken_as_resolved": "57%"}, "Tauc gap": {"bar": "missed, with an error in a change of 23%, against a bar of 9% and 39% for predicting no change", "least_change_taken_as_resolved": "26%"}, "mean bond length": {"bar": "missed, with an error in a change of 2.7% among films, against a bar of 2% and 22% for predicting no change", "least_change_taken_as_resolved": "4%"}, "mean coordination number": {"bar": "missed, with an error in a change of 13% (15% among films), against a bar of 10% and 69% for predicting no change", "least_change_taken_as_resolved": "17%"}}}, "atoms_in_the_cell": {"Al": 8, "Hf": 18, "O": 66, "Ti": 9}, "density_g_per_cm3": 7.006, "youngs_modulus_gpa": 156.851, "mean_coordination": 5.971, "mean_bond_length_angstrom": 2.015, "formation_energy_ev_per_atom": -3.534, "static_dielectric_constant": 18.913, "refractive_index": 2.113, "tauc_gap_ev": 4.174, "bulk_modulus_gpa": 132.344, "shear_modulus_gpa": 60.213, "electronic_dielectric_constant": 4.301, "hse06_gap_between_levels_at_gamma_ev": 4.109, "failures": [], "structure_from_the_learned_potential": {"cubic_cell_side_angstrom": 10.531, "positions_angstrom": {"Al": [[8.34, 2.683, 6.647], [3.126, 5.786, 2.529], [0.631, 2.43, 3.396], [0.048, 5.685, 3.091], [9.569, 4.806, 8.871], [9.858, 2.497, 0.536], [0.501, 9.677, 9.219], [2.44, 1.817, 9.7]], "Hf": [[0.346, 8.486, 1.818], [1.575, 6.466, 8.0], [3.324, 8.139, 10.099], [4.387, 10.275, 6.628], [8.33, 9.987, 0.555], [5.311, 0.139, 9.948], [9.208, 10.526, 4.258], [7.861, 3.197, 3.279], [7.159, 7.468, 8.996], [0.042, 4.358, 5.925], [0.627, 0.547, 6.685], [5.385, 3.751, 0.941], [7.755, 10.015, 7.331], [6.112, 8.169, 5.092], [9.568, 7.521, 5.986], [2.021, 8.554, 4.786], [8.249, 5.562, 1.018], [3.911, 2.525, 3.652]], "O": [[4.031, 8.667, 5.307], [1.391, 0.632, 8.81], [0.779, 5.037, 9.257], [0.203, 1.246, 4.647], [8.914, 3.393, 5.149], [8.355, 5.979, 9.485], [5.7, 2.118, 10.09], [4.031, 4.258, 2.441], [10.022, 5.953, 4.834], [9.875, 6.723, 1.574], [1.966, 4.844, 6.651], [1.576, 5.266, 1.778], [7.418, 7.812, 0.597], [1.062, 2.669, 0.056], [2.202, 1.893, 2.707], [0.825, 4.058, 4.0], [8.101, 9.093, 5.299], [3.558, 6.712, 7.306], [6.093, 8.521, 3.045], [8.483, 8.075, 7.643], [9.296, 9.64, 2.437], [0.868, 7.383, 3.39], [7.173, 9.671, 9.351], [1.55, 8.259, 8.925], [4.735, 9.154, 0.683], [3.529, 3.983, 4.98], [6.044, 8.871, 7.034], [2.929, 6.512, 4.145], [9.875, 10.078, 7.917], [1.565, 9.786, 3.129], [1.271, 2.491, 6.603], [5.852, 10.365, 4.957], [9.056, 1.107, 10.434], [4.422, 4.228, 7.328], [3.812, 7.042, 1.522], [5.956, 0.894, 7.815], [4.122, 0.253, 3.075], [2.008, 9.189, 0.779], [2.945, 6.077, 9.663], [5.6, 2.202, 2.663], [4.05, 9.631, 8.7], [7.639, 6.594, 5.438], [5.227, 6.229, 5.244], [10.071, 5.936, 7.368], [3.91, 1.653, 5.597], [5.629, 4.431, 9.539], [6.486, 4.042, 4.461], [7.682, 1.133, 3.613], [5.222, 7.23, 9.68], [2.31, 10.149, 6.286], [8.647, 1.0, 6.302], [0.011, 9.348, 5.356], [1.208, 7.448, 6.241], [3.585, 2.059, 8.222], [3.418, 0.871, 0.319], [8.982, 4.824, 2.784], [6.296, 6.122, 7.668], [6.834, 3.414, 7.129], [9.348, 4.076, 10.527], [7.315, 3.598, 1.374], [6.156, 5.77, 1.428], [9.805, 2.303, 2.309], [3.347, 3.512, 10.42], [10.022, 9.02, 10.493], [6.575, 0.115, 1.306], [9.507, 3.483, 7.672]], "Ti": [[5.478, 2.836, 8.343], [6.03, 0.261, 3.115], [2.749, 0.128, 1.951], [6.601, 5.167, 5.879], [3.463, 5.729, 5.661], [5.681, 7.621, 1.457], [4.713, 5.762, 8.559], [1.852, 4.461, 0.122], [3.034, 2.99, 6.627]]}}, "structure_relaxed_by_dft": {"cubic_cell_side_angstrom": 10.522, "positions_angstrom": {"Al": [[8.32, 2.683, 6.643], [3.118, 5.781, 2.509], [0.635, 2.43, 3.397], [0.035, 5.684, 3.101], [9.566, 4.802, 8.871], [9.845, 2.488, 0.543], [0.494, 9.661, 9.209], [2.439, 1.806, 9.685]], "Hf": [[0.356, 8.474, 1.816], [1.578, 6.451, 7.993], [3.321, 8.143, 10.074], [4.38, 10.269, 6.623], [8.326, 9.958, 0.572], [5.325, 0.138, 9.942], [9.207, 10.517, 4.255], [7.838, 3.189, 3.271], [7.148, 7.459, 8.979], [0.038, 4.351, 5.93], [0.622, 0.545, 6.68], [5.379, 3.747, 0.934], [7.756, 10.007, 7.322], [6.11, 8.164, 5.085], [9.571, 7.518, 5.986], [2.027, 8.56, 4.781], [8.246, 5.564, 1.019], [3.928, 2.533, 3.661]], "O": [[4.034, 8.656, 5.303], [1.384, 0.624, 8.796], [0.796, 4.996, 9.223], [0.206, 1.249, 4.646], [8.879, 3.4, 5.145], [8.336, 5.958, 9.472], [5.695, 2.114, 10.092], [4.023, 4.25, 2.431], [10.002, 5.943, 4.842], [9.874, 6.717, 1.573], [1.966, 4.839, 6.641], [1.564, 5.261, 1.776], [7.419, 7.809, 0.6], [1.06, 2.635, 0.064], [2.209, 1.903, 2.723], [0.817, 4.058, 4.007], [8.1, 9.094, 5.296], [3.559, 6.701, 7.301], [6.088, 8.517, 3.043], [8.474, 8.057, 7.631], [9.295, 9.621, 2.438], [0.85, 7.382, 3.411], [7.171, 9.655, 9.344], [1.544, 8.249, 8.912], [4.732, 9.146, 0.678], [3.524, 3.992, 4.979], [6.044, 8.864, 7.022], [2.938, 6.523, 4.118], [9.858, 10.052, 7.908], [1.568, 9.78, 3.118], [1.263, 2.493, 6.595], [5.848, 10.355, 4.955], [9.048, 1.097, 10.431], [4.402, 4.213, 7.353], [3.802, 7.036, 1.505], [5.954, 0.894, 7.819], [4.127, 0.28, 3.065], [2.016, 9.19, 0.772], [2.947, 6.076, 9.649], [5.624, 2.207, 2.671], [4.055, 9.624, 8.687], [7.63, 6.602, 5.424], [5.22, 6.231, 5.248], [10.072, 5.935, 7.371], [3.924, 1.666, 5.599], [5.632, 4.423, 9.528], [6.444, 4.04, 4.454], [7.68, 1.126, 3.612], [5.219, 7.219, 9.683], [2.318, 10.152, 6.265], [8.649, 1.004, 6.298], [0.022, 9.346, 5.363], [1.229, 7.434, 6.227], [3.574, 2.042, 8.213], [3.423, 0.87, 0.321], [8.957, 4.827, 2.793], [6.281, 6.115, 7.657], [6.81, 3.412, 7.119], [9.379, 4.087, 0.019], [7.312, 3.607, 1.36], [6.142, 5.768, 1.419], [9.794, 2.302, 2.316], [3.336, 3.507, 10.397], [10.019, 9.003, 10.49], [6.57, 0.119, 1.299], [9.485, 3.488, 7.666]], "Ti": [[5.471, 2.835, 8.338], [6.032, 0.259, 3.117], [2.751, 0.141, 1.947], [6.604, 5.169, 5.86], [3.448, 5.744, 5.639], [5.672, 7.612, 1.444], [4.696, 5.755, 8.561], [1.83, 4.436, 0.124], [3.021, 2.998, 6.624]]}}, "run_times": ["melt and quench on the learned potential PET-MAD-S 1.6 (with VASP's single points, to correct its pressure), 6 runs (101 to 103 atoms): 4,138 to 8,704 s each on 4 vCPUs (AMD EPYC, Intel Xeon).", "r²SCAN+rVV10 relaxation in VASP, 6 runs (101 to 103 atoms): 430 to 1,367 s each on 16 vCPUs (AMD EPYC).", "r²SCAN response to a field in VASP, 4 runs (101 to 103 atoms): 898 to 1,822 s each on 16 vCPUs (AMD EPYC, Intel Xeon).", "r²SCAN+rVV10 force constants in VASP, 4 runs (101 to 103 atoms): 430 to 1,225 s each on 16 vCPUs (AMD EPYC, Intel Xeon).", "r²SCAN+rVV10 elastic constants in VASP, 5 runs (101 to 103 atoms): 969 to 1,573 s each on 16 vCPUs (AMD EPYC, Intel Xeon).", "HSE06 levels in VASP, 4 runs (101 to 103 atoms): 158 to 269 s each on 16 vCPUs (AMD EPYC, Intel Xeon).", "r²SCAN optical spectrum in VASP, 4 runs (101 to 103 atoms): 583 to 1,391 s each on 16 vCPUs (AMD EPYC, Intel Xeon).", "r²SCAN+rVV10 elastic constants in VASP, with no result: 1,074 s on 16 vCPUs (Intel Xeon)."]}